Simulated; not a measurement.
{"formula": "C14H10CdN6Zn", "space_group": "Cccm", "property": "effective masses", "method": {"name": "r²SCAN+rVV10 without spin–orbit coupling or phonons, as the bare bands' conductivity masses, averaged over each edge's carriers at 300 K", "program": "The DFT code and BoltzTraP2 26.3.1"}, "notes": ["A carrier's mass is the harmonic mean over directions.", "The distance to the next band is the least at one k-point, among the states within 0.1 eV of the edge.", "A density-of-states mass gives the effective density of states at 300 K, and can lie under the conductivity mass where a band isn't parabolic.", "Coordinates of k are in the reciprocal axes of the conventional cell.", "The remaining notes are on the crystal's structure and ground state.", "The gap in r²SCAN+rVV10 is typically 20 to 30% too narrow, by our tests."], "caution": "Some of these results are doubtful; see the notes after them.", "values": {"electron_mass_mₑ": 7.7, "electron_masses_by_direction_mₑ": {"along b": 5.5, "along c": 8.2, "along a": 12}, "electron_density_of_states_mass_mₑ": 5.8, "effective_density_of_conduction_states_at_300_K_per_cm3": 3.5e+20, "conduction_bottom_at": "Γ", "distance_to_the_next_conduction_band_eV": 0.0, "hole_mass_mₑ": 5.8, "hole_masses_by_direction_mₑ": {"along b": 5.0, "along a": 6.0, "along c": 6.6}, "hole_density_of_states_mass_mₑ": 3.7, "effective_density_of_valence_states_at_300_K_per_cm3": 1.8e+20, "valence_top_at": "zone-boundary point k = (0, 1, 0)", "distance_to_the_next_valence_band_eV": 0.0}, "structure": {"cell": {"a": 9.053, "b": 13.621, "c": 14.221}, "sites": [["Cd", "4e", 0.25, 0.25, 0], ["Zn", "4a", 0, 0, 0.25], ["C", "8l", 0.2698, 0.6051, 0], ["C", "16m", 0.056, 0.3365, 0.4191], ["C", "16m", 0.1195, 0.0871, 0.1678], ["C", "16m", 0.1975, 0.3752, 0.416], ["N", "8l", 0.0135, 0.3173, 0], ["N", "16m", 0.1805, 0.1405, 0.1178], ["H", "8l", 0.1192, 0.9248, 0], ["H", "16m", 0.0049, 0.3195, 0.1446], ["H", "16m", 0.2494, 0.3889, 0.3487]], "relaxed_in": "r²SCAN+rVV10", "starting_structure": "a measured one from the Crystallography Open Database"}, "ground_state": {"method": "r²SCAN+rVV10", "program": "dft", "energy_above_hull_meV_per_atom": 254, "magnetic_order": "none"}, "notes_on_the_results": {"notes": ["HSE06 puts the valence top at Γ, so the holes' masses may differ from these.", "The remaining notes are on the crystal's structure and ground state.", "Its volume ends 5% smaller than in the measured structure from which it began."], "on_the_method": {"known_error": "We have no test on bands as narrow as its electrons' and holes', whose masses depend strongly on the functional, and whose real carriers often hop as small polarons."}}, "run_times": {"this_property": ["r²SCAN+rVV10 single point with band energies, 5 runs (64 atoms, 16 k-points): from 17 s (bands at 18 k-points) to 1.9 min (bands at 320 k-points) on 16 vCPUs (AMD EPYC), summing to 5.1 min.", "BoltzTraP2, band interpolation and Boltzmann transport (64 atoms, 8 bands, 171 irreducible k-points): 3 s on 4 vCPUs (Intel Xeon).", "Together these used 82 vCPU-minutes."]}}